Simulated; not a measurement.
{"formula": "Ta5Ge3C", "space_group": "P6_3/mcm", "property": "electric field gradients and quadrupole couplings", "method": {"name": "r²SCAN", "program": "dft", "known_error": "In our tests on 74 crystals, 83 quadrupole couplings of various elements lay typically 10% from the measured ones, and within 25% four times in five, though small ones can be far off."}, "notes": ["The gradients are for atoms at rest. Vzz is the tensor's principal value of largest size. A coupling is the size of eQVzz/h, for the isotope's tabulated quadrupole moment Q (Stone, IAEA, INDC(NDS)-0833, 2021). A site's number counts its element's sites in the structure's order.", "Spin–orbit coupling is left out, which can move the gradients at and beside Ta. In our tests it moved some heavy elements' by next to nothing, and Bi's in Bi₂Se₃ by over half."], "caution": "Some of these results are doubtful; see the notes after them.", "values": {"sites": {"Ta1": {"Vzz_1e21_V_per_m2": -16.5, "asymmetry": 0.0, "isotope": "181Ta", "quadrupole_coupling_size_MHz": 1267, "highest_NQR_line_MHz": 272}, "Ta2": {"Vzz_1e21_V_per_m2": 13.0, "asymmetry": 0.96, "isotope": "181Ta", "quadrupole_coupling_size_MHz": 998, "highest_NQR_line_MHz": 193}, "Ge": {"Vzz_1e21_V_per_m2": 11.0, "asymmetry": 0.66, "Vzz_axis": "along c", "isotope": "73Ge", "quadrupole_coupling_size_MHz": 52.3, "highest_NQR_line_MHz": 8.41}, "C": {"Vzz_1e21_V_per_m2": -0.58, "asymmetry": 0.0}}}, "structure": {"cell": {"a": 7.554, "c": 5.498}, "sites": [["Ta", "4d", "1/3", "2/3", 0], ["Ta", "6g", 0.2302, 0, 0.25], ["Ge", "6g", 0.5944, 0, 0.25], ["C", "2b", 0, 0, 0]], "relaxed_in": "r²SCAN", "starting_structure": "a calculated one from the Open Quantum Materials Database"}, "ground_state": {"method": "r²SCAN", "program": "dft", "energy_above_hull_meV_per_atom": 4, "magnetic_order": "none"}, "notes_on_the_results": {"notes": ["By Löwdin's projections, Ge's p orbital along the axis of Vzz holds 0.94 electrons, and the two across it 1.07 each on average. These counts move charge from anions to cations, so they compare only between sites with like neighbours, and to about 0.03 electron. In our tests an imbalance of under 0.2 electron followed the gradient poorly.", "At Ta1, Ta2 and C, a coarser mesh of k-points may change the gradient by up to a quarter, or by 0.04 × 10²¹ V/m² where it is small.", "Where the asymmetry is near 1, Vzz's sign and axis say little."]}, "run_times": {"this_property": ["r²SCAN single point with electric field gradients (18 atoms, 972 k-points): 18 s on 16 vCPUs (AMD EPYC).", "r²SCAN single point with electric field gradients (18 atoms, 441 k-points): 28 s on 4 vCPUs (AMD EPYC).", "r²SCAN single point (18 atoms, 441 k-points): 44 s on 4 vCPUs (AMD EPYC).", "Together these used 9.6 vCPU-minutes."]}}